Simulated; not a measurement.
{"formula": "Ca2ZnN2", "space_group": "I4/mmm", "property": "vacancy", "of": {"defect": "Ca vacancy", "charge": 0}, "method": {"name": "r²SCAN supercell, relaxed in a fixed cell", "program": "dft", "known_error": "In 25 pure metals the vacancy's energy was 0.3 eV from the measured one on average and up to 1.1 eV off, and five vacancies other than O's in compounds with a gap were 0.2 to 1.1 eV too low; no alloy or metallic compound was checked, and of magnetic compounds only two oxides, whose O vacancies were 0.3 and 0.9 eV too high."}, "notes": ["It is in a supercell of 60 atoms that repeats every 10.1 Å.", "In the compound the chemical potential of Ca is at most its element's, and wherever it is lower, the vacancy costs less by as much.", "Only the neutral defect was calculated, though in a crystal with a gap a charged one may cost less."], "caution": "Some of these results are doubtful; see the notes after them.", "structure": {"cell": {"a": 3.571, "c": 12.503}, "sites": [["Ca", "4e", 0, 0, 0.3369], ["Zn", "2a", 0, 0, 0], ["N", "4e", 0, 0, 0.1456]], "relaxed_in": "r²SCAN", "starting_structure": "a measured one from the Crystallography Open Database"}, "values": {"formation_energy_with_its_atom_put_in_its_element_eV": 5.54, "the_same_with_no_atom_moved_eV": 6.54, "element_as": "fcc Ca (space group Fm-3m)", "change_of_net_moment_muB": null}, "ground_state": {"method": "r²SCAN", "program": "dft", "energy_above_hull_meV_per_atom": 0, "magnetic_order": "none"}, "notes_on_the_results": {"notes": ["Relaxing moves the nearest atoms: 5 N by 0.20 Å outwards on average.", "It has a moment of 1.15 μB. This cell's electrons don't divide between the spins in whole numbers, as a lone defect's would, so its moment is unsure. The crystal's gap in r²SCAN is 1.01 eV, and the vacancy leaves 2.0 holes in the valence band or near it. Electrons or holes crowd the band of so small a cell, and an estimate of that, 0.18 eV, has been taken off the energy. Even so, the vacancy's energy can lie 0.5 eV from a lone one's.", "Many real oxides, nitrides and halides trap a hole on one or two anions beside a cation's vacancy, and a functional without exact exchange tends to spread it. So such a vacancy's empty levels may lie much deeper in the gap, and nothing here shows that it is a shallow acceptor.", "A learned potential (PET-OMat) gave DFT its first guess, and found no other low minimum by pushing the atoms around this vacancy. Two further starting structures for DFT had a new bond between two of the vacancy's anions. Those gave no clearly lower form. Also relaxed: the same site from a starting structure with bonded anions, 1.60 eV higher (its largest move is N's 1.49 Å and its shortest new contact is N–N at 1.55 Å); the same site from a starting structure with bonded anions, 2.84 eV higher (its largest move is Zn's 3.25 Å, its shortest new contact is N–N at 1.33 Å and its highest filled level lies about 0.6 eV above the valence band).", "The remaining notes are on the crystal's structure and ground state.", "At its size, the gap in r²SCAN is typically 20 to 40% too narrow, by our tests, and can be under half the real one."]}, "run_times": {"this_property": ["The learned potential PET-OMat, relaxations of a supercell with a vacancy (59 atoms, 1 defect position): 40 s on 16 vCPUs (Intel Xeon).", "r²SCAN relaxation in a fixed cell, 5 runs (8 k-points): from 16 s (60 atoms, 5 steps) to 43 s (59 atoms, 12 steps) on 16 vCPUs (AMD EPYC), summing to 2.3 min.", "r²SCAN single point, 8 runs (59 atoms, spin-polarised): from 20 s (8 k-points) to 45 s (3×3×3 k-mesh) on 16 vCPUs (AMD EPYC), summing to 3.8 min.", "r²SCAN single point, 2 runs (5 atoms): 3 s (96 k-points) and 4 s (324 k-points) on 4 vCPUs.", "Together these used 1.8 vCPU-hours.", "Its runs, timed or not, include those on the perfect crystal, but not any shared ones behind its element's energy."]}}